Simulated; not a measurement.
{"formula": "Ra2EuMoO6", "space_group": "Fm-3m", "property": "magnetic ordering temperature, exchange couplings and magnons", "method": {"name": "r²SCAN+U (U = 5.4 eV on Eu) linear response, with a classical Monte Carlo", "program": "The DFT code and UppASD 6.0.2", "known_error": "Our tests had too few crystals with such spins to give its error."}, "notes": ["The spins are turned slightly, with all the electrons free to relax, and the energy is mapped on E = −Σ J e·e over pairs of unit vectors, so a positive J favours parallel spins.", "The response is on a k-mesh of 216 points, with 112 empty bands and a smearing of 0.05 eV.", "The Curie–Weiss temperature is much rougher than an ordering temperature, and can have the wrong sign where couplings compete.", "The values leave out spin–orbit coupling.", "The remaining notes are on the crystal's structure and ground state.", "Nearly all the compounds of Ra from which the hull is built are copies of like elements' compounds, so a missing competing phase is likelier than usual.", "r²SCAN can make the volume of a compound of divalent Eu 5% too small. It also binds trivalent Eu too weakly, by about 0.6 eV for each Eu atom beyond its usual error, in our test against measurement.", "r²SCAN can choose the wrong magnetic order in a metal."], "caution": "Some of these results are doubtful; see the notes after them.", "structure": {"cell": {"a": 8.602}, "sites": [["Ra", "8c", 0.25, 0.25, 0.25], ["Eu", "4a", 0, 0, 0], ["Mo", "4b", 0.5, 0.5, 0.5], ["O", "24e", 0.2735, 0, 0]], "relaxed_in": "r²SCAN", "starting_structure": "a guess, made by putting other elements into another crystal's structure, with its cell estimated from like compounds, by learned potentials and a fit to DFT's volumes"}, "values": {"curie_temperature_K": null}, "ground_state": {"method": "r²SCAN", "program": "dft", "energy_above_hull_meV_per_atom": 0, "magnetic_order": "ferromagnetic"}, "notes_on_the_results": {"notes": ["None of the figures below is given as a value, since its Eu has the moment of the trivalent ion, whose real orbital moment cancels its spin, so that the real crystal may lack the model's spins on Eu.", "In this calculation it is an insulator, with a gap of 0.28 eV. That is judged on a k-mesh, between whose points so narrow a gap may close. Its spins are Eu 6.99 μB, with what they induce around them. The moment on Mo (0.11 μB) counts as induced, and not as a spin.", "The chief couplings in meV, each with the first atom's number of such neighbours: Eu–Eu +0.44 (12 at 6.08 Å), +0.32 (6 at 8.60 Å).", "All of one atom's couplings add up to: Eu +7.16 meV. The model fades them out between 7 and 14 Å, and each sum is of the faded ones, though the chief couplings are given whole.", "In the model this order is stable against every small turn, so no spiral, canting or other order lies lower.", "In a classical Monte Carlo (UppASD) it orders at 23 K, against 28 K in mean field. The Curie–Weiss temperature is +28 K for these classical spins, and would be (S + 1)/S times that for quantum spins S with the same magnons.", "Magnons, by UppASD's linear spin-wave theory without anisotropy: their band is 2.5 meV wide, and the stiffness D of ħω = Dq² is 16 meV Å². That is an exchange stiffness A of 0.28 pJ/m.", "In our tests this response put near neighbours' couplings up to about 4 meV too far in favour of the order that it started from. With couplings as weak as these, that can decide whether the order is stable, and raise its temperature and its magnons' energies and speeds.", "The remaining notes are on the crystal's structure and ground state.", "The crystal's relaxation began in space group P-1 with 10 atoms in the primitive cell, and ended within 0.03 Å of the higher symmetry of space group Fm-3m.", "Its Eu has a moment of about 6 μB, which marks it as trivalent, or nearly so. The real trivalent ion has no moment in its ground state, since its orbital moment, which is left out here, cancels its spin. r²SCAN also puts its one empty majority-spin 4f level at or just above the Fermi level, which closes any real gap or makes it far too narrow.", "r²SCAN puts europium's filled 4f states too high, which often closes a gap, and then makes its magnetic order unreliable. In that functional the crystal's electrons nearly fill whole bands, so the real one may well be a semiconductor."]}, "run_times": {"this_property": ["r²SCAN+U single point (10 atoms, 5×5×5 k-mesh, spin-polarised, light settings): 24 s on 16 vCPUs (Intel Xeon).", "r²SCAN+U single point with exchange couplings (10 atoms, 6×6×6 k-mesh, spin-polarised): 4.8 min on 16 vCPUs (Intel Xeon).", "UppASD, classical Heisenberg Monte Carlo temperature scan with the model's ground state and spin waves (1 spin and 39 couplings per cell, supercells of some thousands of spins): 19 s on 16 vCPUs (Intel Xeon).", "Together these used 89 vCPU-minutes."]}}